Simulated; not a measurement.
{"formula": "BaIrO3", "space_group": "Pm-3m", "property": "sound speeds, the Debye temperature, and rough estimates of the thermal conductivity", "method": {"name": "Christoffel's equation for sound, starting from the crystal as relaxed in RPBE", "program": "dft", "run_in": "RPBE", "by_quantity": ["Debye temperature, longitudinal speed of sound, transverse speed of sound: RPBE, from the elastic constants"], "in_general": "The elastic constants, from strained cells in the ground state's own method, give the speeds and the Debye temperature. Cahill's model gives the conductivity of a glass, and Slack's formula a rough one for the crystal, with no scattering calculated and the anharmonicity guessed from Poisson's ratio. In our test on 51 measured crystals, with r²SCAN's elastic constants, Slack's was typically off by a factor of 2.6, either way. The ground state's own program gives the stresses. Our own scripts fit the elastic constants to them, and apply the published formulas.", "caveats": ["The ground state's runs didn't search the filling of the open d or f shell, so a state of lower energy, perhaps with a gap, may have been missed."]}, "values": {"longitudinal_sound_speed_of_a_polycrystal_in_km/s": 4.72, "shear_sound_speed_of_a_polycrystal_in_km/s": 2.28, "Debye_mean_of_the_sound_speeds_in_km/s": 2.53, "highest_sound_speed_in_any_direction_in_km/s": 5.02, "lowest_sound_speed_in_any_direction_in_km/s": 1.75, "acoustic_impedance_of_a_polycrystal_in_MRayl": 43.0, "Debye_temperature_from_the_elastic_constants_in_K": 315, "least_lattice_thermal_conductivity_at_300_K_by_Cahill's_model_in_W/(m_K)": 0.82, "lattice_thermal_conductivity_at_300_K_by_Slack's_formula_in_W/(m_K)": null}, "structure": {"cell": {"a": 4.096}, "sites": [["Ba", "1a", 0, 0, 0], ["Ir", "1b", 0.5, 0.5, 0.5], ["O", "3c", 0, 0.5, 0.5]], "relaxed_in": "RPBE", "starting_structure": "a calculated one from the Materials Project"}, "notes_on_the_results": {"notes": ["Sound, from the elastic constants by the DFT code's RPBE: in a polycrystal 4.72 km/s lengthwise and 2.28 in shear, from a bulk modulus of 140 GPa, a shear modulus of 47.3 GPa and a density of 9.12 g/cm³. Its acoustic impedance is 43.0 MRayl.", "The three waves' speeds in km/s are 4.40, 2.72 and 2.72 along a. Over all directions they range from 1.75 to 5.02.", "Debye temperature: 315 K, from a mean speed of 2.53 km/s, which is over the single crystal's directions and weights the slowest waves most.", "Cahill's model gives 0.82 W/(m K) at 300 K for the conductivity that its lattice would have as a glass, which is roughly the least that it could have.", "In RPBE it is a metal, whose electrons carry and scatter heat, so Slack's estimate is left out."]}, "run_times": {"this_calculation": ["RPBE relaxation in a fixed cell for the elastic constants, 6 runs (10 atoms, 2,601 k-points, spin-polarised, 1 step): 23 to 58 s each on 16 vCPUs, summing to 3.6 min."]}}